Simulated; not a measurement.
{"property": "core-level binding energies and their shifts (XPS)", "surface": "bare Rh(111)", "species": "GaCl3 (gallium trichloride), after a reaction on the surface. It is split into ClGa (bonded to the surface's Rh) and 2 × Cl (bonded to the surface's Rh). Within the adsorbate 2 Ga–Cl bonds opened.", "structure_from": "r²SCAN+rVV10 in our DFT code relaxed it, after a search with a learned potential. That search was for the whole adsorbate and met this product on the way, so other products may lie lower, and the barrier to it wasn't calculated. In that functional it lies at -3.75 eV from the clean slab and the free adsorbate.", "series": ["Core levels of the products of the adsorption of compounds of Ga on bare Rh(111), changing the ligands", "Core levels of the products of the adsorption of the compounds MCl3 on bare Rh(111), changing the central atom M", "Core levels of the products of the adsorption of GaCl3 on the close-packed faces of bare metals, changing the metal"], "slab": "The slab was cut from the bulk crystal, with 4 atomic layers. The lowest 2 are held at the bulk's places. Here its cell has 64 Rh, Ga and 3 Cl in all, on 0.99 nm², which makes 1.01 of the added species per nm².", "definition": "A binding energy is the energy that takes one electron out of that atom's core shell, with the other electrons relaxed and the nuclei held, as in the main line of an X-ray photoelectron spectrum (XPS). It counts from the Fermi level. For a shift from a gas, the clean face's work function is added. A shift is this line less the other, so that a positive one is a higher binding energy. Its initial-state part is the change in the depth of the shell's Kohn–Sham level without a hole, and its final-state part is the rest, which is negative where the hole is better screened. Satellites, multiplets and vibrations are left out.", "method": "Plane-wave PAW DFT in VASP 6.6.1, in r²SCAN, RPBE and PBEsol, all on that one structure, with a cutoff of 450 eV, real-space projectors, Gaussian smearing of 0.15 eV, a Γ-centred 3×3 mesh, and the Coulomb kernel cut off across the vacuum. The PAW files are Rh, Ga_d and Cl_GW. Each energy is the difference of two self-consistent total energies, with and without the hole (ΔSCF). The hole is spherical and has no spin, and the rest of the core is frozen. The runs have no spin. The electron goes to the Fermi level. Our own classical correction, for a charge and its mirror image with the calculated dipole, takes out the repulsion of the hole's periodic images. Charges are Bader's, from critic2, and count the hole's own. They're only a rough guide to a shift, since a hole makes its atom's basin swell, and the border between two atoms of one element moves easily. So a species' gain of Bader electrons overstates what the hole draws from the slab, most of all where its atom is bonded to the surface. A bond here is a distance within about 0.4 Å of the sum of two covalent radii.", "scale": "The calculation gives only differences, so each functional is made to match one measured line of each element, which no shift depends on: Ga 2p3/2 at 1116.4 eV from the Fermi level in gallium (as given by the X-Ray Data Booklet); Cl 2p3/2 at 207.39 eV in HCl gas (as given by Beach, 1985); Rh 3d5/2 at 307.2 eV from the Fermi level in rhodium (as given by the X-Ray Data Booklet).", "known_errors": "Our lab check was on faces of metals, clean and with atoms or small molecules. r²SCAN missed 19 measured shifts of the substrate's own top atoms by 0.07 eV on average, or 20% of their mean size (RPBE by 0.06 eV and PBEsol by 0.06 eV), and by 0.1 at most, and had the right sign in 15 of the 15 of 0.2 eV or more. It missed 34 binding energies by 0.20 eV on average, or 0.05% (RPBE by 0.26 eV and PBEsol by 0.27 eV), and by 0.7 at most. In a change of those from one species or surface to another it missed by 0.29 eV, or 23% of the changes' mean size. That met our own marks. It had no case like this one, with such a species on this sort of substrate, so these values' errors may be larger. The scale of Ga is set in a metallic crystal, and carries over to other materials less well. On such scales r²SCAN's binding energies of gases were off from measurements by -0.1 to +0.1 eV for Sn, -1.2 to -0.3 eV for Ti, -1.1 to -0.3 eV for Cr, +0.3 to +0.4 eV for Fe and +0.2 to +0.9 eV for Co (at most 0.3%), and no other element was tested. A distance between such a line and another element's has that error too, and shifts between like compounds should be surer. On the molecules by which we chose the PAW files, r²SCAN's shifts differed on average from those of all-electron PySCF, whose whole core relaxes, by 0.04 eV for Ga (2%; 4 molecules; 0.29 eV in the final-state part alone) and 0.09 eV for Cl (3%; 7 molecules; 0.03 eV in the final-state part alone). No all-electron calculation has tested the frozen core of Rh. In tests on Al, Cu or Ru, a line moved by 0.02 eV on average and 0.07 at most with the holes twice as far apart, at the same coverage (6 holes, in PBEsol); by 0.01 eV on average and 0.02 at most with a finer k-mesh (6 holes, in PBEsol); by 0.04 eV on average and 0.14 at most with a cutoff of 600 eV and exact projectors (6 holes, in r²SCAN). At the top of a tall species the holes' distance moved one by 0.11 eV. No thicker slab of a metal was tested. No shift of a surface species from a free molecule was checked against measurements, and such a one also has the error of the face's vacuum level. The lines are for this coverage, and include the field of the species in the other cells. In three PBEsol tests outside metals, a quarter of the coverage moved a line by 0.14 to 0.37 eV, or 14 to 27% of the species' change to the vacuum level. A line also depends on its structure: bonds 0.02 Å shorter moved one molecule's Hf 4f by 0.22 eV.", "substrate": {"about": "Its own lines are of a hole in a supercell of 64 atoms of the bulk crystal, at the slab's calculated lattice. The scales' crystals have lattices of their own, so even a pure metal's line can differ a little from the one that sets its scale.", "binding_energy_eV": {"Rh 3d5/2": {"r²SCAN": 307.22, "RPBE": 307.22, "PBEsol": 307.22}}, "clean_face's_work_function_eV": {"r²SCAN": 5.14, "RPBE": 4.97, "PBEsol": 5.29}, "work_function_with_the_species_in_r²SCAN_eV": 5.47}, "lines": [{"line": "Ga 2p3/2", "atom": "Ga1", "which_is": "Ga in ClGa, bonded to Cl, and to 3 Rh of the surface", "atoms_like_it_with_itself": 1, "bond_lengths_ang": {"Cl": [2.12], "surface Rh": [2.41, 2.42, 2.58]}, "height_over_the_clean_face's_outermost_heavy_atom_ang": 1.9, "binding_energy_eV": {"r²SCAN": 1116.41, "RPBE": 1116.41, "PBEsol": 1116.39}, "in_r²SCAN": {"bader_charge_without_and_with_the_hole_e": [0.89, 0.86], "species'_gain_of_bader_electrons_with_the_hole": 1.01, "correction_for_the_hole's_images_already_included_eV": 0.0}}, {"line": "Cl 2p3/2", "atom": "Cl2", "which_is": "Cl, bonded to 3 Rh of the surface", "atoms_like_it_with_itself": 2, "bond_lengths_ang": {"surface Rh": [2.41, 2.42, 2.43]}, "height_over_the_clean_face's_outermost_heavy_atom_ang": 1.9, "binding_energy_eV": {"r²SCAN": 198.61, "RPBE": 198.7, "PBEsol": 198.75}, "in_r²SCAN": {"bader_charge_without_and_with_the_hole_e": [-0.39, 0.0], "species'_gain_of_bader_electrons_with_the_hole": 0.66, "range_of_the_like_atoms'_initial-state_shifts_from_this_one_eV": [0.0, 0.08], "correction_for_the_hole's_images_already_included_eV": 0.0}}, {"line": "Cl 2p3/2", "atom": "Cl3", "which_is": "Cl in ClGa, bonded to Ga", "atoms_like_it_with_itself": 1, "bond_lengths_ang": {"Ga": [2.12]}, "height_over_the_clean_face's_outermost_heavy_atom_ang": 4.0, "doubt": "The hole draws much of an electron from the slab, although it lies over 4 Å above the surface. That state may be weak in a spectrum, whose main line would then lie higher.", "binding_energy_eV": {"r²SCAN": 198.29, "RPBE": 198.37, "PBEsol": 198.33}, "in_r²SCAN": {"bader_charge_without_and_with_the_hole_e": [-0.54, 0.06], "species'_gain_of_bader_electrons_with_the_hole": 0.81, "correction_for_the_hole's_images_already_included_eV": -0.13}}, {"line": "Rh 3d5/2", "atom": "Rh4", "which_is": "surface Rh bonded to 9 Rh, and to Cl and Ga of the species", "atoms_like_it_with_itself": 1, "bond_lengths_ang": {"Rh": "2.68 to 2.75", "species Cl": [2.42], "species Ga": [2.58]}, "height_over_the_clean_face's_outermost_heavy_atom_ang": 0.1, "binding_energy_eV": {"r²SCAN": 306.87, "RPBE": 306.87, "PBEsol": 306.87}, "shifts": [{"from": "the substrate's own line", "eV": {"r²SCAN": -0.35, "RPBE": -0.35, "PBEsol": -0.35}, "initial-state_part_in_r²SCAN_eV": -0.44, "final-state_part_in_r²SCAN_eV": 0.09}], "in_r²SCAN": {"bader_charge_without_and_with_the_hole_e": [-0.01, -0.11], "correction_for_the_hole's_images_already_included_eV": 0.0}}, {"line": "Rh 3d5/2", "atom": "Rh5", "which_is": "surface Rh bonded to 9 Rh, and to Cl of the species", "atoms_like_it_with_itself": 5, "bond_lengths_ang": {"Rh": "2.62 to 2.77", "species Cl": [2.42]}, "height_over_the_clean_face's_outermost_heavy_atom_ang": 0.0, "binding_energy_eV": {"r²SCAN": 306.93, "RPBE": 306.92, "PBEsol": 306.93}, "shifts": [{"from": "the substrate's own line", "eV": {"r²SCAN": -0.29, "RPBE": -0.3, "PBEsol": -0.29}, "initial-state_part_in_r²SCAN_eV": -0.36, "final-state_part_in_r²SCAN_eV": 0.07}], "in_r²SCAN": {"bader_charge_without_and_with_the_hole_e": [0.07, -0.05], "range_of_the_like_atoms'_initial-state_shifts_from_this_one_eV": [-0.1, 0.01], "correction_for_the_hole's_images_already_included_eV": 0.0}}, {"line": "Rh 3d5/2", "atom": "Rh6", "which_is": "surface Rh bonded to 9 Rh, and to Ga of the species", "atoms_like_it_with_itself": 2, "bond_lengths_ang": {"Rh": "2.62 to 2.77", "species Ga": [2.42]}, "height_over_the_clean_face's_outermost_heavy_atom_ang": 0.0, "binding_energy_eV": {"r²SCAN": 306.79, "RPBE": 306.78, "PBEsol": 306.77}, "shifts": [{"from": "the substrate's own line", "eV": {"r²SCAN": -0.43, "RPBE": -0.44, "PBEsol": -0.45}, "initial-state_part_in_r²SCAN_eV": -0.56, "final-state_part_in_r²SCAN_eV": 0.13}], "in_r²SCAN": {"bader_charge_without_and_with_the_hole_e": [-0.17, -0.26], "range_of_the_like_atoms'_initial-state_shifts_from_this_one_eV": [0.0, 0.1], "correction_for_the_hole's_images_already_included_eV": 0.0}}], "agreement_of_the_functionals": {"shifts_whose_sign_they_agree_on": 3, "shifts_whose_sign_they_disagree_on": 0, "their_mean_span": "0.01 eV, or 3% of the shifts' mean size"}, "clean_face's_top_atoms'_binding_energies_in_r²SCAN_eV": ["Rh bonded to 9 Rh, 0.0 Å deep: 306.79", "Rh bonded to 12 Rh, 2.2 Å deep: 307.41"], "structure": {"about": "In Å, with z along the outward normal. The atoms with lines are numbered, and the rest of the species and the slab's nearest atoms follow.", "cell_ang": [[10.714, 0.0, 0.0], [-5.357, 9.279, 0.0], [0.0, 0.0, 21.0]], "atoms": ["Ga1 0.00 0.00 0.00", "Cl2 2.97 2.98 -0.07", "Cl3 0.16 -0.01 2.11", "Rh4 1.59 -0.92 -1.81", "Rh5 1.57 3.75 -1.89", "Rh6 0.25 1.46 -1.92", "Cl 3.03 -1.74 -0.05", "Rh 4.34 3.74 -1.89", "Rh -1.13 -0.95 -1.91", "Rh 2.96 -3.29 -1.90", "Rh 4.34 -0.91 -1.90", "Rh 2.97 1.40 -1.91", "Rh 0.30 6.03 -1.94", "Rh -1.08 3.72 -1.94", "Rh 0.30 4.48 -4.06", "Rh -1.06 2.16 -4.10", "Rh -2.41 1.41 -1.93", "Rh 1.62 2.17 -4.09", "Rh 0.30 -0.16 -4.04", "Rh 2.96 4.49 -4.09", "Rh 2.95 6.07 -1.94", "Rh 0.25 -3.26 -1.94", "Rh 2.95 -0.13 -4.05", "Rh 1.62 -2.46 -4.09"]}, "run_times": ["the ground state of a slab in VASP, in PBEsol and then RPBE and then r²SCAN (68 atoms): 2,847 s on 16 vCPUs (AMD EPYC).", "a core hole of a slab in VASP, in PBEsol and then RPBE and then r²SCAN, 6 runs (68 atoms): 1,900 to 2,895 s each on 16 vCPUs (AMD EPYC, Intel Xeon)."]}